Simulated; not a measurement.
{"formula": "NaMgPSO3·9H2O", "space_group": "P2_1", "property": "effective masses", "method": {"name": "r²SCAN+rVV10 without spin–orbit coupling or phonons, as the bare bands' conductivity masses, averaged over each edge's carriers at 300 K", "program": "The DFT code and BoltzTraP2 26.3.1", "known_error": "We have no test on bands as narrow as its holes', whose masses depend strongly on the functional, and whose real carriers often hop as small polarons, while in our tests the electrons' masses of 12 semiconductors were 8% off HSE06's."}, "notes": ["A carrier's mass is the harmonic mean over directions.", "The distance to the next band is the least at one k-point, among the states within 0.1 eV of the edge.", "Coordinates of k are in the reciprocal axes of the conventional cell.", "The remaining notes are on the crystal's structure and ground state.", "The gap in r²SCAN+rVV10 is typically 20 to 30% too narrow, by our tests."], "structure": {"cell": {"a": 6.226, "b": 12.155, "c": 8.657, "beta": 110.64}, "sites": [["Na", "2a", 0.0459, -0.0001, 0.1115], ["Mg", "2a", 0.3638, 0.5607, 0.7356], ["H", "2a", 0.0112, 0.779, 0.1752], ["H", "2a", 0.0078, 0.0339, 0.7625], ["H", "2a", 0.043, 0.9868, 0.4749], ["H", "2a", 0.0653, 0.708, 0.7942], ["H", "2a", 0.0761, 0.3831, 0.6337], ["H", "2a", 0.1262, 0.6888, 0.4689], ["H", "2a", 0.1385, 0.3655, 0.2461], ["H", "2a", 0.2208, 0.7846, 0.1184], ["H", "2a", 0.2464, 0.5347, 0.2412], ["H", "2a", 0.2609, 0.2882, 0.4028], ["H", "2a", 0.283, 0.6832, 0.952], ["H", "2a", 0.2807, 0.2062, 0.1791], ["H", "2a", 0.3625, 0.1827, 0.0306], ["H", "2a", 0.3846, 0.6928, 0.4875], ["H", "2a", 0.4106, 0.9958, 0.4554], ["H", "2a", 0.4503, 0.3741, 0.9297], ["H", "2a", 0.458, 0.8895, 0.3692], ["H", "2a", 0.4976, 0.9771, 0.9496], ["P", "2a", 0.346, 0.2075, 0.7115], ["O", "2a", 0.0742, 0.4649, 0.6298], ["O", "2a", 0.0651, 0.8114, 0.0918], ["O", "2a", 0.0935, 0.5049, 0.1833], ["O", "2a", 0.0983, 0.248, 0.6672], ["O", "2a", 0.1644, 0.2889, 0.2848], ["O", "2a", 0.1785, 0.6503, 0.8494], ["O", "2a", 0.2777, 0.6571, 0.5338], ["O", "2a", 0.3403, 0.1472, 0.126], ["O", "2a", 0.4237, 0.454, 0.9358], ["O", "2a", 0.4215, 0.9693, 0.3513], ["O", "2a", 0.4549, 0.2604, 0.5952], ["O", "2a", 0.4869, 0.2391, 0.8918], ["S", "2a", 0.3486, 0.0387, 0.6908]], "relaxed_in": "r²SCAN+rVV10", "starting_structure": "a calculated one from the Materials Cloud three-dimensional crystals database, as copied in the data set Massive Atomic Diversity"}, "values": {"electron_mass_mₑ": 0.49, "electron_masses_by_direction_mₑ": {"along b": 0.47, "at 4° from a": 0.49, "at 4° from the normal to the ab plane": 0.51}, "electron_density_of_states_mass_mₑ": 0.49, "effective_density_of_conduction_states_at_300_K_per_cm3": 8.6e+18, "conduction_bottom_at": "Γ", "distance_to_the_next_conduction_band_eV": 0.91, "hole_mass_mₑ": 7.4, "hole_masses_by_direction_mₑ": {"at 2° from a": 3.9, "along b": 9.6, "at 2° from the normal to the ab plane": 25}, "hole_density_of_states_mass_mₑ": 8.6, "effective_density_of_valence_states_at_300_K_per_cm3": 6.4e+20, "valence_top_at": "zone-boundary point k = (0, 0, 0.5)", "distance_to_the_next_valence_band_eV": 0.0}, "ground_state": {"method": "r²SCAN+rVV10", "program": "dft", "energy_above_hull_meV_per_atom": 3, "magnetic_order": "none"}, "notes_on_the_results": {"notes": ["The valence band comes within 0.02 eV of its top at Γ too."]}, "run_times": {"this_property": ["r²SCAN+rVV10 single point with band energies, 6 runs (68 atoms, 20 k-points): from 22 s (bands at 12 k-points) to 3.5 min (bands at 320 k-points) on 16 vCPUs (AMD EPYC), summing to 9.8 min.", "BoltzTraP2, band interpolation and Boltzmann transport (68 atoms, 6 bands, 425 irreducible k-points): 10 s on 4 vCPUs (Intel Xeon).", "Together these used 2.6 vCPU-hours."]}}